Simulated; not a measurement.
{"film": "amorphous In–Ga–Zn oxide (In:Ga:Zn = 4:1:1)", "defect": "one added H", "method": "Plane-wave PAW DFT in VASP 6.6.1, with the potentials In_d, Ga_d_GW, Zn, O and H, at 450 eV, in a periodic amorphous cell of about 72 metal atoms, made self-consistent at the one k-point (¼, ¼, ¼). Each run begins with a rough one in PBEsol, which in a charged cell gives a BRMIX warning, as it starts from neutral atoms. Every run is a single point at a structure that r²SCAN relaxed in our DFT code, in a cell that a learned potential had quenched. A defect's structure is a minimum from a search about one site. It needn't be the lowest there, nor its charge the stable one. The cell has one defect for about 100 O, and a uniform background cancels any charge. Its O are matched to the perfect film's by the least movement, which also names any vacant site, and a distance from the defect is from the nearest of that site and its H. r²SCAN and LAK are meta-GGAs, and HSE06 is a screened hybrid. A shift is a core electron's binding energy, as XPS sees it, less its element's mean in the perfect cell. An initial-state shift has no hole, and is that of the depth of r²SCAN's 1s level, for the metals too. A shift with the hole comes from the cost in total energy of taking an electron from one atom's O 1s, In 3d, Ga 2p or Zn 2p shell and out of the cell, while the valence electrons relax, without spin, and the atoms and the other core electrons are held. That cost less the 1s level's depth is set against its mean over eight O, or two atoms of that metal, drawn at random from the perfect cell, and the difference is added to the initial-state shift. A defect's cell is aligned with the perfect one on the levels of the half of the atoms that lie furthest from the defect. The atoms described are any hydroxyl's O, the nearest metal to any H on metal and, where electrons are trapped, the nearby metal or pair of metals whose spheres gain most s electrons in r²SCAN. Beside an H, those must also match the metals that hold the electrons in our DFT code. If that leaves no O or no metal, the most changed one is added, which is that within 4 Å whose 1s level the defect moves most, up or down. In, Ga and Zn count as bonded to O within 2.65, 2.35 and 2.5 Å, and to H within 2.45, 2.2 and 2.25, and H to O within 1.3.", "film's_making": "The film is modelled by 7 cubic, periodic and stoichiometric cells of 174 atoms, with no surface and no hydrogen of their own. A learned potential cooled each from a melt, at 10 K/ps from 1,900 to 700 K, at no pressure. 1 more of this film's cells was dropped for beginning to crystallise. r²SCAN relaxed the cells to zero pressure, though a cube keeps a shear stress of about 1 GPa, and aged them: it put a vacancy (neutral, and +2) or a proton at each O, or a hydride beside each metal atom, relaxed, undid that and relaxed again, and kept any form that was over 0.04 eV lower with no O–O or metal–metal bond. A wider search can still find lower ones. A sputtered or ALD film isn't made so, and its structure may differ.", "known_errors": "An initial-state shift can have the wrong sign beside a defect: in our first 450 or so defects, r²SCAN's hole added 0.4 to 1.0 eV at a hydroxyl, and took 0.3 to 1.0 eV from a metal with trapped electrons, 0.2 ± 0.1 from a hydride's metal and 0.1 ± 0.2 from an O beside a vacancy. Beside a charged defect that was alone, with no free carriers, the shifts would be roughly 0.2 eV higher for each positive charge and lower for each negative one, which can be 100% of them, and that isn't added. The few drawn atoms leave the zero of the shifts with a hole unsure by about 0.04 eV, or 8% of a shift of 0.5 eV. In five defects' cells, a cutoff of 600 eV or four k-points moved r²SCAN's shifts by at most 0.01 eV, or 2% of their mean size. Between gases, such shifts were within about 5% of those of PySCF with all electrons, though each metal had only two or three gases. No larger cell was tried, and no second code has repeated a film.", "lab_check": "Against hydroxyls' measured O 1s shifts in eight crystalline hydroxides and oxyhydroxides, r²SCAN's were 14% (0.16 eV) off on average, mostly too small, which passes our bar of 25%. LAK's and HSE06's were 12% off. In amorphous InGaZnO₄, ZnGa₂O₄ and ZnAl₂O₄, seven separations of O 1s from a metal's line, less the same in that metal's own oxide, were 92% (0.23 eV) off in r²SCAN, which misses that bar, though the sources themselves scatter by 0.1 to 0.3 eV. The shifts of metal–metal bonds in GaSe and InSe had the right sign and were 33% too small, but are too few for a test. No shift at a vacancy or a hydride was checked.", "series": "XPS shifts: added H atoms in amorphous In–Ga–Zn oxide (In:Ga:Zn = 4:1:1)", "cell": {"name": "cell 6, site 173", "atoms_with_no_defect": "In48 Ga12 Zn12 O102", "side_Å": 13.17, "film's_density_g/cm³": 6.37}, "charge": "+1", "hydrogen_is": "a hydroxyl", "atoms_within_4_Å_of_the_defect_or_described_below,_by_their_numbers_in_this_cell,_xyz_in_Å": "H 174: 0.00 0.00 0.00; O 104: 0.42 0.15 0.86; O 79: -0.57 -0.15 -2.12; Zn 70: -0.73 1.91 1.31; Zn 64: 0.04 -1.52 1.99; In 35: 2.50 0.54 0.08; Ga 59: 0.02 -1.88 -1.77; O 90: 1.74 -1.68 -0.98; O 173: -2.20 1.49 0.01; Ga 51: -1.97 0.99 -1.80; O 130: 1.71 1.95 -1.22; O 126: -1.91 -1.61 1.71; O 167: -0.79 -2.99 -0.63; In 29: -3.26 0.11 1.31; O 166: -1.97 1.21 2.77; O 127: 2.65 1.91 1.68; O 114: -1.31 2.69 -2.16; O 73: 0.89 -3.27 1.70; O 97: -3.65 -1.17 -0.31; O 142: 0.14 -0.84 3.83", "about_this_form": ["A wider search in r²SCAN has since found a lower form at this site and charge."], "atoms": [{"line": "O 1s of atom 104", "is": "a hydroxyl's O", "neighbours_(and_how_many_O_each_metal_has)": "Zn at 2.06 Å (4 O), Zn at 2.15 Å (4 O), In at 2.25 Å (6 O); H at 0.973 Å", "from_the_defect_Å": 0.97, "in_the_perfect_film": "Zn at 1.90 Å (4 O), Zn at 1.94 Å (4 O), In at 2.07 Å (5 O)", "moved_from_there_Å": 0.17, "initial-state_shift_in_r²SCAN_eV": 1.27, "of_which_the_change_from_the_perfect_film_eV": 1.91, "shift_with_the_hole_eV": {"r²SCAN": 1.98, "LAK": 2.12, "HSE06": 2.0}}, {"line": "Zn 2p of atom 70", "is": "the most changed metal within 4 Å", "neighbours": "O at 1.87, 2.00, 2.04 and 2.15 Å; nearest metal In at 3.11 Å", "from_the_defect_Å": 2.43, "in_the_perfect_film": "O at 1.91, 1.94, 2.08 and 2.10 Å; nearest metal In at 3.11 Å", "moved_from_there_Å": 0.21, "initial-state_shift_in_r²SCAN_eV": 0.3, "of_which_the_change_from_the_perfect_film_eV": 0.5, "shift_with_the_hole_eV": {"r²SCAN": 0.3, "LAK": 0.27, "HSE06": 0.33}}], "other_atoms_within_4_Å": {"columns": "the atom (and its neighbours), its distance from the defect in Å, its initial-state shift in r²SCAN, and the change in that from the perfect film, in eV", "rows": ["O 79 (InGa2) 2.21 0.41 0.16", "Zn 64 (4 O) 2.51 0.23 0.46", "In 35 (6 O, was 5 O) 2.56 0.06 0.46", "Ga 59 (4 O) 2.58 0.16 0.11", "O 90 (In3Ga) 2.61 0.58 0.09", "O 173 (In2GaZn) 2.66 0.44 0.14", "Ga 51 (4 O) 2.85 0.14 0.11", "O 130 (In2Ga) 2.86 -0.19 0.08", "O 126 (In2GaZn) 3.03 0.31 0.13", "O 167 (In2Ga) 3.16 -0.21 0.09", "In 29 (6 O) 3.52 0.47 0.04", "O 166 (InGaZn2) 3.61 0.39 0.12", "O 127 (In3) 3.68 -0.66 0.15", "O 114 (In2Ga) 3.69 -0.07 0.10", "O 73 (In3Zn) 3.79 0.43 0.09", "O 97 (In3) 3.85 -0.11 0.03", "O 142 (InGaZn) 3.92 0.11 0.07"]}, "initial-state_shifts_in_r²SCAN_of_the_cell's_101_O_other_than_a_hydroxyl's": {"mean_change_from_the_perfect_film_of_the_12_within_4_Å_eV": 0.1, "greatest_eV": {"here": 0.65, "at_the_same_sites_in_the_perfect_film": 0.69}, "number_over_+0.8_eV": {"here": 0, "at_the_same_sites_in_the_perfect_film": 0}}, "rough_addition_to_the_shifts_beside_the_defect_if_it_were_alone,_with_no_background_or_free_carriers,_as_a_point_charge_in_the_film's_calculated_static_permittivity_eV": 0.18, "mean_seconds_for_one_hole_on_16_vCPUs,_with_the_last_two_starting_from_r²SCAN's_orbitals": {"the start in PBEsol": 175, "r²SCAN": 292, "LAK": 346, "HSE06": 2005}, "run_times": ["r²SCAN ground state, with core levels and field gradients, in VASP, 2 runs (174 to 175 atoms): 760 to 996 s each on 16 vCPUs (AMD EPYC, Intel Xeon).", "single points with a core hole in r²SCAN, then LAK, then HSE06, in VASP, 2 runs (175 atoms): 2,677 to 2,963 s each on 16 vCPUs (AMD EPYC).", "LAK ground state, with core levels and field gradients, in VASP (175 atoms): 663 s on 16 vCPUs (AMD EPYC).", "HSE06 ground state, with core levels and field gradients, in VASP (175 atoms): 2,664 s on 16 vCPUs (Intel Xeon)."]}